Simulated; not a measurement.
{"formula": "Fe3Mo5N8", "space_group": "C2/m", "property": "altermagnetism and spin splitting", "method": {"name": "r²SCAN", "program": "dft", "known_error": "Its classing of a given order agreed with a second analysis for all 137 antiferromagnets in our tests, so it is as sure as the calculated order and structure."}, "notes": ["These values belong to the calculated collinear order, which may well not be the real one, and another order would have others.", "The remaining notes are on the crystal's structure and ground state.", "r²SCAN can give a metal moments that are too large, or that the real one lacks, and can choose the wrong order."], "values": {"is_altermagnet": false, "largest_spin_moment_within_a_sphere_μB": 3.23}, "structure": {"cell": {"a": 22.637, "b": 2.849, "c": 4.961, "beta": 101.25}, "sites": [["Fe", "2a", 0, 0, 0], ["Fe", "4i", 0.2485, 0, 0.2111], ["Mo", "2d", 0, 0.5, 0.5], ["Mo", "4i", 0.125, 0, 0.1183], ["Mo", "4i", 0.3737, 0, 0.3869], ["N", "4i", 0.0654, 0, 0.7274], ["N", "4i", 0.1838, 0, 0.8351], ["N", "4i", 0.3155, 0, 0.6645], ["N", "4i", 0.4339, 0, 0.7666]], "relaxed_in": "r²SCAN", "starting_structure": "a calculated one from the Materials Project"}, "ground_state": {"method": "r²SCAN", "program": "dft", "energy_above_hull_meV_per_atom": 27, "magnetic_order": "antiferromagnetic"}, "notes_on_the_results": {"notes": ["In the calculated order, spins are parallel out to 2.85 Å, and opposed in all of the Fe2–Fe2 pairs at 3.19 Å. An element's sites are numbered as they come in the structure. The real crystal's pattern can be another.", "It isn't an altermagnet, since a translation takes one spin's atoms to the other's, which makes the two spins' bands the same at every k-point. None of the orders that were searched is one."]}}